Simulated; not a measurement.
{"formula": "Y3Ru2Ga3", "space_group": "Cmcm", "property": "Mössbauer parameters", "of": {"nucleus": "99Ru"}, "method": {"name": "r²SCAN", "program": "dft", "known_error": "In our tests its isomer shifts missed 11 measured ones by 0.06 mm/s on average, of a range of 1.9."}, "notes": ["The parameters are for atoms at rest. Velocities are for the γ ray of 89.4 keV. The coupling is eQVzz, for the excited level's tabulated quadrupole moment Q of +231 mb (Stone, IAEA, INDC(NDS)-0833, 2021).", "The isomer shift is against Ru metal, from the density at the nucleus by a straight line that is fitted to the measured shifts of 11 sites. Four of those are complex ions, which we calculated in salts of our own choice. We haven't compared this nucleus's calculated couplings with measured ones."], "structure": {"cell": {"a": 4.441, "b": 10.079, "c": 14.469}, "sites": [["Y", "4c", 0, 0.1149, 0.25], ["Y", "8f", 0, 0.4102, 0.1074], ["Ru", "8f", 0, 0.2845, 0.5839], ["Ga", "4c", 0, 0.8077, 0.25], ["Ga", "8f", 0, 0.1153, 0.045]], "relaxed_in": "r²SCAN", "starting_structure": "a calculated one from the Alexandria database"}, "values": {"sites": {"Ru": {"isomer_shift_mm_per_s": -0.3, "quadrupole_coupling_mm_per_s": 0.38, "Vzz_1e21_V_per_m2": 4.94, "asymmetry": 0.12, "Vzz_axis": "at 74° to its shortest bond (to Ga)"}}}, "ground_state": {"method": "r²SCAN", "program": "dft", "energy_above_hull_meV_per_atom": 0, "magnetic_order": "none"}, "notes_on_the_results": {"notes": ["By Löwdin's projections, Ru's d orbitals hold 7.51 electrons, and dxy + dx²−y² − (dxz + dyz)/2 − dz² is −0.01, with z along the axis of Vzz. These counts move charge from anions to cations, so they compare only between sites with like neighbours, and to about 0.03 electron. A positive imbalance makes Vzz more positive, but uneven p orbitals, which aren't counted, often outweigh it."]}, "run_times": {"this_property": ["r²SCAN single point with electric field gradients, 2 runs (16 atoms): 9 s (288 k-points) and 32 s (720 k-points) on 16 vCPUs (AMD EPYC).", "r²SCAN single point (16 atoms, 288 k-points): 21 s on 16 vCPUs (AMD EPYC).", "Together these used 17 vCPU-minutes."]}}